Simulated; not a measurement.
{"fragment": "H", "formula": "H", "covered_by": "SiCl*, 6 in the cell, or 5.7 a nm²", "face": "δ-Ni₂Si(100)", "about": "Part of a network of reactions for the thermal atomic layer deposition of Ni2Si on itself. The slab was cut from the crystal at rev-vdW-DF2's lattice (a = 5.016, b = 3.715, c = 7.040 Å), and is 6.9 Å thick, with its lowest 44% of atoms held and Ni outermost. In rev-vdW-DF2 it had the lowest surface energy, by only 1 to 3%, of 57 endings of 9 low-index faces that aren't polar, each in its smallest cell, at chemical potentials midway between those of the film's equilibria with its two neighbouring solids. In rev-vdW-DF2's tests of this slab with Cl, CO and an adatom, a finer k-mesh than the energies' moved an energy of adsorption by up to 0.007 eV (0.5%), a wider cell (where the site was the same) by 0.009 eV (0.7%), and more held layers by 0.07 eV (5.0%), where the percentages are of those energies' mean size. The film is taken to be this form of the crystal, though it may grow in another, or be amorphous.", "method": "Plane-wave PAW DFT in our DFT code. rev-vdW-DF2 made the structures and vibrations, from starts that learned potentials proposed, and r²SCAN+rVV10, optB88-vdW and RPBE are single points on those structures. optB88-vdW is close kin to rev-vdW-DF2, so their agreement shows little. RPBE has no dispersion, so it binds large fragments too weakly, to the slab and to each other. A star marks what is adsorbed. Energies are electronic, with no zero-point energy unless they say so. PET-MAD ran with D3 dispersion. The slab is Ni48Si24, with its lowest 32 atoms held, in a cell of 1.05 nm² by 22.5 Å, with a dipole correction. Its k-mesh is 2×2 shifted for structures and 3×3 for energies, which are extrapolated from a Gaussian smearing of 0.2 eV. Each energy had a search for lower electronic states. rev-vdW-DF2's also tested for a magnet, and the other methods have spin only where it found one. In a bond or a structure the slab's atoms are marked (s) and the layer's (l), and z is from the slab's highest atom under the layer alone. Atoms count as bonded within 1.22 times the sum of their covalent radii plus 0.1 Å, and hollows of different stacking aren't told apart. Wavenumbers are with the slab held still, so by the reduced mass the stretch of a bond to one of its atoms is too low, by up to about half where that atom is much the lighter. The layer is held still too, so the stretch of a heavy atom's bond to one of its light atoms can be several times too low. The layer's copies are spectators, and whatever the equation names is added to them. Every structure has that same count, which stay whole on the slab but are arranged anew, and its energy is taken against the layer alone, as its own search arranged it, which needn't be the lowest way. What is added can squeeze the spectators into the rest of a small cell, which can cost more than on a wide face at this coverage. Only a metal atom that is added, bare or in a complex, may bond to spectators, and not if one of its ligands is their like. Any other bond to one counts as another species, and so as another step. Whether such a layer would form, or last at a process's temperature, isn't tested here.", "the_layer_alone_in_rev-vdW-DF2": {"copies_by_their_bonds": {"Si to 3 Ni and 1 Si": 3, "Si to 2 Ni": 2, "Si to 3 Ni": 1}, "contacts_of_bonding_length_between_copies": {"Si–Si": 3}}, "known_errors": ["Against 9 binding energies of H, O and small molecules on Ru, Rh and Ir, derived from measurements, the mean absolute error was 0.33 eV (29% of the mean size) in rev-vdW-DF2, 0.49 (43%) in r²SCAN+rVV10, 0.33 (29%) in optB88-vdW and 0.29 (25%) in RPBE. In rev-vdW-DF2, all of them were too strong. RPBE's error is mostly that of NH₃ and two alkanes, which it binds too weakly or not at all. In rev-vdW-DF2, 7 differences between them of over 0.2 eV (0.61 on average) were 25% off, and 100% had the right sign. So rev-vdW-DF2 missed our pass mark (0.2 eV and 25%, with differences under 50% off and 85% right in sign). Trends between faces are barely tested. No measured case had a halogen, a precursor or a large ligand, or was on Mo or a compound.", "That check is of clean faces. Among spectators only two values were checked, water's binding among O on Ru and CO's barrier to burning among O on Rh (with 0.44 of a layer, against the measured 0.5), and the mean absolute error was 0.18 eV (20% of the mean size) in rev-vdW-DF2, 0.33 (37%) in r²SCAN+rVV10, 0.18 (21%) in optB88-vdW and 0.27 (30%) in RPBE. These are too few for a pass.", "A lower arrangement may exist. A fragment that is no step's reactant has seldom had such a start.", "Of 161 random states and tops on covered faces, a search twice as long from another seed found one lower by over 0.1 eV for 29 (18%), by 1.12 eV at most, and only a higher one for 25. It found one for 1 of the 2 that had none.", "In 14 random cases with no spin in the narrower cells, VASP's r²SCAN+rVV10 gave the saddles' heights over their two ends within 0.008 eV of this program's on average (1.0% of their mean size), and 0.04 eV at worst."], "search": "The learned potential PET-MAD relaxed 64 starts, and then 32 changes to the lowest. Some were set aside, as it bonded to a spectator (7 starts); a spectator broke up (2 starts); a spectator rose out of contact with the slab (2 starts). Another learned potential relaxed the lowest again. DFT relaxed 4 of the proposed structures.", "reaction": "0.5 H2(g) → H*", "its_energy_eV": {"covered": {"rev-vdW-DF2": -0.25, "r²SCAN+rVV10": -0.32, "optB88-vdW": -0.19, "RPBE": -0.06, "range": "0.26 eV, 127% of their mean size (0.13 eV without RPBE)", "signs": "agree"}, "clean": {"rev-vdW-DF2": -0.27, "r²SCAN+rVV10": -0.34, "optB88-vdW": -0.22, "RPBE": -0.18}}, "rise_from_the_clean_face_eV": {"rev-vdW-DF2": 0.02, "r²SCAN+rVV10": 0.02, "optB88-vdW": 0.02, "RPBE": 0.12, "range": "0.10 eV, of values near zero (0.00 eV without RPBE)", "signs": "too near zero to tell"}, "in_rev-vdW-DF2": {"bonded": "H to 2 Ni", "bonded_on_the_clean_face": "H to 2 Ni", "bonds_to_the_slab_Å": {"H1–Ni(s)": [1.63, 1.67]}, "bader_charge_e": -0.18, "work_function_eV": {"the_layer_alone": 5.45, "with_it": 5.43}, "wavenumbers_cm-1": "394 1010 1305", "to_the_nearest_spectators_Å": ["H1–Si(l) 2.88", "H1–Si(l) 2.90", "H1–Si(l) 4.37"], "structure_Å": "H1 0.00 0.00 0.69; Ni(s) 0.70 0.68 -0.66; Ni(s) -0.99 -1.11 0.03; Si(l) -2.84 -0.40 0.98; Si(l) -0.08 -2.88 1.02; Si(l) -2.98 3.13 1.37"}, "run_times": ["a search for a fragment's layers with the learned potential PET-MAD (100 atoms): 3,895 s on 16 vCPUs (AMD EPYC).", "anneals by molecular dynamics, and relaxations with a learned potential, and not DFT (84 atoms): 102 s on one shared H100.", "relaxations with a learned potential, and not DFT, 2 runs (84 to 85 atoms): 1 s each on one shared H100.", "rev-vdW-DF2 relaxation of a slab in our DFT code, 8 runs (84 to 85 atoms): 69 to 112 s each on 16 vCPUs (AMD EPYC, Intel Xeon).", "rev-vdW-DF2 single point on a slab in our DFT code, with a search for lower electronic states, 5 runs (84 to 85 atoms): 60 to 837 s each on 16 vCPUs (AMD EPYC, Intel Xeon).", "a search for a fragment's poses with the learned potential PET-MAD (73 atoms): 54 s on 16 vCPUs (AMD EPYC).", "a search for a fragment's poses among spectators with the learned potential PET-MAD (85 atoms): 302 s on 16 vCPUs (AMD EPYC).", "r²SCAN+rVV10 single point on a slab in our DFT code, with a search for lower electronic states, 2 runs (84 to 85 atoms): 137 to 262 s each on 16 vCPUs (AMD EPYC, Intel Xeon).", "optB88-vdW single point on a slab in our DFT code, with a search for lower electronic states, 2 runs (84 to 85 atoms): 65 to 88 s each on 16 vCPUs (Intel Xeon).", "RPBE single point on a slab in our DFT code, with a search for lower electronic states, 2 runs (84 to 85 atoms): 34 to 79 s each on 16 vCPUs (AMD EPYC, Intel Xeon).", "rev-vdW-DF2 force constants of an adsorbate by finite differences in our DFT code (85 atoms): 93 s on 16 vCPUs (AMD EPYC)."]}